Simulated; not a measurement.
{"material": "amorphous SiO₂/largely crystalline HfO₂ with an oxide layer of 75% Ca and 25% Li", "family": "dipole layers between amorphous silica and largely crystalline hafnia", "design": {"dopant": "Ca", "codopant": "Li", "share": 25}, "added_cations_1e14_per_cm2": {"Ca": 5.44, "Li": 1.81}, "method": "Learned potentials made this structure. NEP89 quenched the two films, and PET-MAD relaxed them, and then, with every mass set to 25 u, melted the middle of the stack at 5000 K, held it at 3200 K for 4.5 ps, cooled it to 1400 K in 9 ps and then to 100 K, and relaxed it. r²SCAN at 500 eV (PAW, Γ point, dipole correction) then relaxed it for up to 12 steps, towards 0.12 eV/Å. Atoms tagged 0 stayed where the potentials put them, and those tagged 2 moved as one body. The undoped stacks' and crystalline oxides' values were calculated beforehand in the DFT code, with the same PAW files. A threshold shift is the vacuum step of a blank, which is the same stack with a layer of HfO₂, less this stack's.", "check_against_measurements": "This method missed its check: for six elements, differences between mean shifts were 0.32 V off, where 0.25 was allowed and predicting no change gives 0.44. That supports a large change's direction, and not its size. The other quantities are unchecked. No measured shift was compared for Ca. No measured shift was compared for Li.", "limits": "There is no silicon channel, gate metal or fixed charge, and the layer was put at the interface by hand. The potentials have no explicit long-range electrostatics. PET-MAD's energies favour large dipoles more than r²SCAN's do, so it probably exaggerates differences between layers. The slab's free faces can set its gap. The melt's height is fixed by an assumed volume for each oxide, which the added thickness mostly repeats.", "note": "This is one small glass. Its step scatters from glass to glass by 0.6 to 1.2 V, depending on the layer, so only the mean of many is a prediction. A state's shares are as the DFT code divides it among the atoms, and another division would give other shares.", "zero_of_the_shifts": "The blank only adds HfO₂ to HfO₂, which should shift nothing, yet its vacuum step lies 0.26 ± 0.05 V from that of the stack with no layer, for an unknown cause. So the zero of these shifts is unsure by about that much, and those from the blank were mostly more negative than the measured ones.", "threshold_shift_of_all_cells_V": {"mean": -0.834, "standard_error": 0.082, "cells": 124, "mean_from_the_stack_with_no_layer": -0.563}, "r2SCAN": {"vacuum_step_hafnia_less_silica_eV": -0.507, "slab_gap_eV": 4.467, "highest_filled_state_shares": {"O": 0.95, "Si": 0.0, "Hf": 0.05, "Li": 0.0, "Ca": 0.0}, "lowest_empty_state_shares": {"O": 0.69, "Si": 0.15, "Hf": 0.04, "Li": 0.03, "Ca": 0.09}, "threshold_shift_V": -0.858, "largest_force_left_eV_per_angstrom": 0.375, "dopants": {"Ca": {"effective_coordination_number": 5.21, "oxygen_bond_angstrom": 2.364, "share_of_its_oxygens_on_Si": 0.71, "share_of_its_oxygens_on_Hf": 0.46}, "Li": {"effective_coordination_number": 3.72, "oxygen_bond_angstrom": 2.073, "share_of_its_oxygens_on_Si": 0.75, "share_of_its_oxygens_on_Hf": 0.25}}, "Si_O_Si_bridges": 40, "oxygens_on_one_Si": 16, "O_O_bonds": 0}, "structure_from_the_learned_potentials": {"cell_angstrom": [10.5, 10.5, 28.0], "elements": "O O O O O Si Si O Si Si Si Si O O O O O O Si O O O Si O Si Si O Si Si O O O O O O Si O O O O Si O O O O Si Si Si O O O Si Si Si O O O O O O O Si O O O Si O O Si Si O O Hf O O O Hf Hf O O O O Hf O O Hf O O Hf O Hf O O O Hf O O O O O Hf Hf O O O O O O O Hf O O O O O O O Hf Hf Hf Hf O O O O O Hf O O Hf Hf O O Hf Hf O O Hf Hf O Hf Hf O O O Li Ca Ca Ca O Ca O Ca O O O Ca O Li", "tags": "000111011101001011000011101100111010001100010100101011000010011110001111122112112121112111222211122221122222211211121122211122222212112112111221111111111111111", "positions_angstrom": [[0.65, 7.372, 8.57], [7.923, 1.244, 8.798], [8.606, 9.774, 5.785], [3.832, 9.132, 14.916], [0.928, 1.157, 11.36], [7.742, 6.899, 9.957], [7.054, 9.508, 6.228], [6.347, 7.369, 10.696], [8.024, 2.859, 9.203], [5.286, 6.422, 11.57], [3.577, 5.791, 7.16], [4.765, 0.562, 11.228], [9.646, 9.429, 8.093], [1.666, 3.479, 5.233], [8.94, 8.0, 10.068], [0.365, 2.667, 7.332], [7.964, 5.086, 13.71], [1.735, 5.248, 11.176], [6.63, 6.561, 6.963], [2.725, 1.775, 6.855], [2.504, 6.864, 6.561], [7.392, 6.573, 8.408], [8.315, 8.352, 14.421], [10.209, 5.633, 12.601], [8.628, 6.009, 12.587], [6.426, 0.661, 8.536], [5.578, 0.344, 9.86], [2.472, 9.687, 15.623], [10.016, 9.482, 6.525], [9.395, 3.806, 5.461], [9.125, 3.096, 10.283], [1.965, 5.484, 13.869], [5.269, 10.128, 12.437], [0.58, 0.2, 6.342], [2.656, 0.204, 16.871], [1.262, 1.297, 7.345], [8.175, 3.65, 7.774], [7.003, 2.709, 5.534], [6.482, 3.252, 9.784], [3.909, 6.533, 10.715], [0.353, 3.848, 6.185], [1.536, 0.612, 8.773], [5.041, 6.431, 7.252], [3.202, 10.499, 10.876], [3.737, 4.37, 6.415], [1.009, 1.565, 14.815], [5.783, 1.675, 5.844], [3.136, 2.977, 5.85], [1.727, 0.07, 14.383], [4.432, 2.27, 5.116], [8.37, 9.938, 14.077], [7.929, 3.869, 6.187], [3.029, 5.275, 10.174], [1.629, 0.225, 10.318], [6.676, 9.743, 7.801], [6.801, 7.912, 6.058], [5.627, 1.62, 7.478], [6.175, 0.134, 5.402], [5.666, 4.842, 11.74], [0.434, 5.36, 6.802], [0.163, 8.031, 6.108], [10.261, 8.532, 9.279], [0.705, 9.327, 10.358], [8.212, 5.752, 11.013], [5.073, 7.219, 12.929], [0.928, 6.899, 7.014], [2.892, 5.455, 8.592], [7.207, 5.324, 6.076], [5.307, 3.499, 10.853], [1.265, 6.152, 12.564], [3.834, 3.87, 10.269], [1.446, 7.72, 12.491], [10.082, 2.614, 17.594], [1.567, 10.499, 20.871], [10.311, 8.104, 22.881], [6.833, 6.251, 19.036], [7.983, 4.511, 15.637], [3.314, 1.415, 21.354], [1.514, 8.535, 16.152], [1.611, 3.495, 17.593], [6.816, 0.046, 22.825], [0.275, 1.232, 16.22], [10.312, 6.664, 21.357], [2.157, 2.695, 15.033], [5.395, 0.664, 16.998], [8.689, 5.29, 18.839], [5.063, 7.778, 21.067], [3.358, 9.061, 19.013], [1.849, 10.245, 18.772], [8.486, 1.155, 17.302], [5.064, 9.252, 22.456], [8.575, 5.25, 20.871], [3.314, 0.046, 22.827], [8.56, 7.776, 21.069], [4.849, 5.52, 18.024], [3.363, 1.178, 19.213], [10.236, 3.984, 19.13], [6.81, 8.104, 22.884], [5.063, 2.53, 21.064], [6.815, 5.295, 22.826], [5.064, 4.001, 22.454], [1.408, 5.173, 18.779], [8.737, 6.322, 17.076], [10.316, 5.295, 22.831], [3.314, 5.297, 22.829], [3.314, 8.106, 22.881], [8.575, 10.498, 20.871], [1.566, 5.249, 20.872], [10.316, 0.044, 22.829], [10.368, 7.768, 16.993], [10.355, 1.194, 19.153], [8.564, 2.527, 21.069], [1.036, 6.059, 16.987], [0.095, 9.197, 18.525], [9.678, 7.774, 15.027], [1.563, 7.777, 21.07], [5.248, 3.526, 18.045], [1.671, 4.618, 15.677], [3.312, 6.666, 21.356], [6.811, 6.666, 21.357], [1.564, 9.251, 22.456], [10.052, 3.982, 15.877], [8.169, 3.687, 17.73], [6.802, 9.096, 18.774], [5.068, 0.003, 20.87], [10.316, 2.854, 22.878], [8.564, 9.25, 22.456], [6.812, 2.856, 22.88], [1.567, 2.527, 21.067], [1.566, 4.0, 22.456], [8.681, 10.244, 18.713], [3.316, 2.855, 22.88], [8.614, 8.973, 17.083], [7.026, 7.588, 17.298], [6.813, 1.417, 21.355], [10.324, 6.549, 19.201], [6.997, 2.809, 15.556], [8.567, 4.001, 22.455], [5.036, 10.129, 18.811], [6.794, 1.144, 19.264], [6.658, 2.225, 17.493], [10.315, 1.414, 21.354], [5.065, 5.251, 20.87], [3.239, 5.987, 19.143], [4.973, 2.122, 11.676], [9.099, 0.326, 15.716], [5.87, 10.328, 14.817], [4.69, 6.802, 15.164], [10.386, 10.154, 12.8], [8.212, 7.584, 12.917], [0.078, 3.169, 11.817], [3.553, 5.078, 16.41], [3.473, 2.318, 17.164], [5.033, 7.5, 17.324], [6.402, 5.608, 16.35], [6.867, 8.154, 15.206], [3.357, 8.778, 12.67], [10.423, 1.803, 13.672], [6.508, 8.606, 12.238]]}, "structure_after_r2SCAN": {"cell_angstrom": [10.5, 10.5, 28.0], "elements": "O O O O O Si Si O Si Si Si Si O O O O O O Si O O O Si O Si Si O Si Si O O O O O O Si O O O O Si O O O O Si Si Si O O O Si Si Si O O O O O O O Si O O O Si O O Si Si O O Hf O O O Hf Hf O O O O Hf O O Hf O O Hf O Hf O O O Hf O O O O O Hf Hf O O O O O O O Hf O O O O O O O Hf Hf Hf Hf O O O O O Hf O O Hf Hf O O Hf Hf O O Hf Hf O Hf Hf O O O Li Ca Ca Ca O Ca O Ca O O O Ca O Li", "tags": "000111011101001011000011101100111010001100010100101011000010011110001111122112112121112111222211122221122222211211121122211122222212112112111221111111111111111", "positions_angstrom": [[0.65, 7.372, 8.57], [7.923, 1.244, 8.798], [8.606, 9.774, 5.785], [3.778, 8.66, 14.68], [0.926, 1.099, 11.436], [7.8, 6.841, 9.94], [7.054, 9.508, 6.228], [6.436, 7.319, 10.708], [8.06, 2.844, 9.206], [5.368, 6.373, 11.556], [3.577, 5.791, 7.16], [4.726, 0.533, 11.196], [9.646, 9.429, 8.093], [1.666, 3.479, 5.233], [8.971, 7.973, 10.091], [0.365, 2.667, 7.332], [8.052, 4.567, 13.442], [1.8, 5.193, 11.111], [6.63, 6.561, 6.963], [2.725, 1.775, 6.855], [2.504, 6.864, 6.561], [7.392, 6.573, 8.408], [8.19, 8.099, 14.245], [10.261, 5.347, 12.55], [8.666, 5.65, 12.439], [6.426, 0.661, 8.536], [5.573, 0.326, 9.845], [2.494, 9.247, 15.457], [10.016, 9.482, 6.525], [9.395, 3.806, 5.461], [9.165, 3.026, 10.298], [2.045, 5.322, 13.782], [5.191, 10.038, 12.36], [0.58, 0.2, 6.342], [2.873, -0.258, 16.666], [1.262, 1.297, 7.345], [8.175, 3.65, 7.774], [7.003, 2.709, 5.534], [6.523, 3.213, 9.785], [3.985, 6.495, 10.692], [0.353, 3.848, 6.185], [1.536, 0.612, 8.773], [5.041, 6.431, 7.252], [3.181, 10.483, 10.813], [3.737, 4.37, 6.415], [0.961, 1.091, 14.752], [5.783, 1.675, 5.844], [3.136, 2.977, 5.85], [1.728, -0.337, 14.255], [4.432, 2.27, 5.116], [7.981, 9.574, 13.609], [7.929, 3.869, 6.187], [3.094, 5.233, 10.151], [1.604, 0.238, 10.33], [6.676, 9.743, 7.801], [6.801, 7.912, 6.058], [5.627, 1.62, 7.478], [6.175, 0.134, 5.402], [5.714, 4.79, 11.731], [0.434, 5.36, 6.802], [0.163, 8.031, 6.108], [10.267, 8.527, 9.274], [0.716, 9.306, 10.354], [8.299, 5.587, 10.838], [5.117, 7.142, 12.905], [0.928, 6.899, 7.014], [2.892, 5.455, 8.592], [7.207, 5.324, 6.076], [5.348, 3.452, 10.844], [1.281, 5.968, 12.502], [3.915, 3.844, 10.197], [1.34, 7.558, 12.453], [10.056, 2.212, 17.405], [1.509, 10.121, 20.611], [10.254, 7.726, 22.621], [6.779, 5.824, 18.786], [7.943, 4.144, 15.428], [3.256, 1.038, 21.095], [1.522, 8.154, 16.072], [1.571, 3.15, 17.364], [6.758, -0.332, 22.566], [0.586, 0.83, 16.3], [10.254, 6.286, 21.098], [2.0, 2.344, 14.666], [5.389, 0.314, 16.725], [8.651, 4.909, 18.58], [5.005, 7.401, 20.808], [3.251, 8.703, 18.842], [1.768, 9.902, 18.489], [8.498, 0.743, 16.95], [5.006, 8.874, 22.196], [8.517, 4.872, 20.612], [3.256, -0.332, 22.568], [8.503, 7.398, 20.81], [4.792, 5.086, 17.827], [3.291, 0.836, 18.956], [10.193, 3.62, 18.892], [6.752, 7.727, 22.624], [5.005, 2.152, 20.804], [6.757, 4.917, 22.567], [5.006, 3.623, 22.195], [1.356, 4.821, 18.527], [8.679, 5.894, 16.744], [10.259, 4.917, 22.571], [3.256, 4.919, 22.569], [3.257, 7.728, 22.622], [8.517, 10.121, 20.612], [1.508, 4.871, 20.612], [10.258, -0.334, 22.569], [10.312, 7.431, 16.815], [10.259, 0.824, 18.939], [8.506, 2.149, 20.809], [0.941, 5.676, 16.719], [0.044, 8.843, 18.321], [9.667, 7.9, 14.84], [1.505, 7.399, 20.811], [5.232, 3.1, 17.786], [1.61, 4.227, 15.469], [3.254, 6.288, 21.097], [6.753, 6.288, 21.098], [1.506, 8.873, 22.197], [10.015, 3.543, 15.614], [8.13, 3.297, 17.486], [6.617, 8.72, 18.519], [5.011, -0.375, 20.611], [10.258, 2.476, 22.619], [8.506, 8.872, 22.197], [6.754, 2.478, 22.62], [1.509, 2.149, 20.807], [1.508, 3.622, 22.196], [8.582, 9.887, 18.458], [3.258, 2.477, 22.621], [8.528, 8.436, 17.072], [6.915, 7.164, 17.109], [6.755, 1.039, 21.096], [10.25, 6.191, 18.922], [7.071, 2.363, 15.265], [8.509, 3.623, 22.196], [4.901, 9.77, 18.55], [6.8, 0.763, 18.985], [6.649, 1.812, 17.235], [10.257, 1.036, 21.095], [5.007, 4.874, 20.61], [3.182, 5.6, 18.9], [4.972, 2.083, 11.658], [8.572, 0.889, 14.861], [5.743, 9.892, 14.658], [4.493, 6.367, 14.968], [10.411, 9.486, 12.841], [8.207, 7.15, 12.877], [-0.187, 2.829, 12.102], [3.486, 4.599, 16.223], [3.439, 1.961, 16.921], [4.918, 7.033, 17.097], [6.318, 5.177, 16.079], [6.839, 7.828, 15.112], [3.356, 8.561, 12.429], [10.153, 1.164, 13.803], [6.678, 8.779, 12.116]]}, "run_times": ["melt and quench of 2 cells with the learned potential PET-MAD, 64 runs (159 atoms): 1,928 to 5,851 s each on 4 vCPUs (AMD EPYC, Intel Xeon).", "r²SCAN relaxation, 124 runs (159 atoms): 124 to 1,254 s each on 16 vCPUs (AMD EPYC, Intel Xeon).", "HSE06 single point, 4 runs (159 atoms): 362 to 1,818 s each on 16 vCPUs (AMD EPYC, Intel Xeon)."]}